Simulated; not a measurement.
{"formula": "LaNi2GeAs", "space_group": "P4/nmm", "property": "Bader charges", "method": {"name": "r²SCAN, with Bader's analysis of the density", "program": "our DFT code", "known_error": "In our tests on over 100 crystals, our DFT code's and VASP's mean charges of an element differed by 0.01 e in the median, and by about 0.3 e at most, in perchlorates, where our DFT code's match a calculation with all the electrons."}, "notes": ["Sites are numbered by element in the order of the structure's list, and are given only where an element's atoms differ by 0.05 e or more.", "A Bader charge is not an oxidation state: in a salt it's usually smaller, and in an alloy it also counts how the atoms share the space.", "Our own script averages the atoms' charges, and gives any maximum of the density on a bond between two like atoms of a non-metal or metalloid to those atoms.", "Electrons between the atoms, as in an electride, count as an atom's unless the density has a maximum there."], "values": {"mean_charges_e": {"La": 1.54, "Ni": -0.26, "Ge": -0.23, "As": -0.79}, "charges_of_unlike_sites_e": {"Ni1": -0.08, "Ni2": -0.44}, "mean_basin_volumes_Å3": {"La": 20.2, "Ni": 13.7, "Ge": 17.1, "As": 19.8}}, "structure": {"origin_choice": 2, "cell": {"a": 4.166, "c": 9.728}, "sites": [["La", "2c", 0.25, 0.25, 0.2467], ["Ni", "2a", 0.75, 0.25, 0], ["Ni", "2c", 0.25, 0.25, 0.6232], ["Ge", "2b", 0.75, 0.25, 0.5], ["As", "2c", 0.25, 0.25, 0.872]], "relaxed_in": "r²SCAN", "starting_structure": "a calculated one from the Open Quantum Materials Database"}, "ground_state": {"method": "r²SCAN", "program": "our DFT code", "energy_above_hull_meV_per_atom": 37, "magnetic_order": "none"}, "run_times": {"this_property": ["Our DFT code, r²SCAN single point with Bader charges (10 atoms, 576 k-points): 34 s on 4 vCPUs (AMD EPYC)."]}}